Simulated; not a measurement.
{"material": "amorphous SiO₂/largely crystalline HfO₂ with an oxide layer of 50% Be and 50% C, at 3.6×10¹⁴ cations/cm²", "family": "thinner and thicker dipole layers between amorphous silica and largely crystalline hafnia", "design": {"dopant": "Be", "codopant": "C", "share": 50, "cations": 4}, "added_cations_1e14_per_cm2": {"Be": 1.81, "C": 1.81}, "method": "Learned potentials made this structure. NEP89 quenched the two films, and PET-MAD relaxed them, and then, with every mass set to 25 u, melted the middle of the stack at 5000 K, held it at 3200 K for 4.5 ps, cooled it to 1400 K in 9 ps and then to 100 K, and relaxed it. r²SCAN at 500 eV (PAW, Γ point, dipole correction) then relaxed it for up to 12 steps, towards 0.12 eV/Å. Atoms tagged 0 stayed where the potentials put them, and those tagged 2 moved as one body. The undoped stacks' and crystalline oxides' values were calculated beforehand in the DFT code, with the same PAW files. A threshold shift is the vacuum step of a blank, which is the same stack with a layer of HfO₂, less this stack's. In trials with C alone, at eight cations a cell, no chain of bonds joined the silica to the hafnia in 12 of 16 cells. The shift of such a cell is that of two separate faces with the oxide between them, and not of a bonded gate stack. About half of the carbon was free CO₂. The blank's layer has as many cations as this one. What HSE06 adds to the blank is taken from a blank with eight. No cell was tested for whether bonds still join the silica to the hafnia.", "check_against_measurements": "At this dose the method failed its check. With La, Al and Y, mean shifts from the blank were 0.165 V off, where predicting no shift gives 0.166, though the three came out in the measured order. From the stack with no layer, which wasn't the check's zero, they were 0.05 V off. The measured values were interpolated or scaled from other doses, and the other elements and quantities are unchecked at this one. No measured shift was compared for Be. No measured shift was compared for C.", "limits": "There is no silicon channel, gate metal or fixed charge, and the layer was put at the interface by hand. The potentials have no explicit long-range electrostatics. PET-MAD's energies favour large dipoles more than r²SCAN's do, so it probably exaggerates differences between layers. The slab's free faces can set its gap. The melt's height is fixed by an assumed volume for each oxide, which the added thickness mostly repeats.", "note": "This is one small glass. Its step scatters from glass to glass by 0.6 to 1.2 V, depending on the layer, so only the mean of many is a prediction. A state's shares are as the DFT code divides it among the atoms, and another division would give other shares.", "zero_of_the_shifts": "The blank only adds HfO₂ to HfO₂, which should shift nothing, yet its vacuum step lies 0.21 ± 0.05 V from that of the stack with no layer, for an unknown cause. So the zero of these shifts is unsure by about that much, and those from the blank were mostly more negative than the measured ones. This layer's mean shift is negative from the blank and positive from the stack with no layer, so the calculation doesn't show which way it moves a threshold.", "threshold_shift_of_all_cells_V": {"mean": -0.078, "standard_error": 0.097, "cells": 120, "mean_from_the_stack_with_no_layer": 0.145}, "r2SCAN": {"vacuum_step_hafnia_less_silica_eV": -1.877, "slab_gap_eV": 4.237, "highest_filled_state_shares": {"O": 0.95, "Si": 0.0, "Hf": 0.05, "Be": 0.0, "C": 0.0}, "lowest_empty_state_shares": {"O": 0.38, "Si": 0.0, "Hf": 0.62, "Be": 0.0, "C": 0.0}, "threshold_shift_V": 0.891, "largest_force_left_eV_per_angstrom": 0.092, "dopants": {"Be": {"effective_coordination_number": 3.35, "oxygen_bond_angstrom": 1.597, "share_of_its_oxygens_on_Si": 0.43, "share_of_its_oxygens_on_Hf": 0.86}, "C": {"effective_coordination_number": 2.91, "oxygen_bond_angstrom": 1.281, "share_of_its_oxygens_on_Si": 0.17, "share_of_its_oxygens_on_Hf": 0.83}}, "Si_O_Si_bridges": 45, "oxygens_on_one_Si": 6, "O_O_bonds": 0}, "structure_from_the_learned_potentials": {"cell_angstrom": [10.5, 10.5, 28.0], "elements": "O O Si O O O O O O Si Si O Si Si Si O O O Si O O O Si O O O Si Si O O Si O O O Si O Si O O Si O O O O O Si O Si O Si Si O O Si Si Si O O O O O Si O O O O Si Si O O O O Hf Hf O Hf O O Hf O Hf O O Hf Hf O Hf O Hf O O O O O O Hf O O O O O Hf O Hf O O Hf Hf O O Hf O O O O O O O O O Hf O O O O Hf O O Hf Hf Hf O O Hf O Hf Hf O O O O O Hf O O O O Be O C Be C O O", "tags": "1000010001111101010001000001111010010001110111011001110010010001001010101112121211112221212222111111221111212121222121221211221211112222222211221111111111", "positions_angstrom": [[5.365, 4.394, 10.344], [2.27, 1.735, 8.545], [4.449, 5.534, 6.347], [8.019, 7.15, 5.355], [8.524, 3.012, 6.579], [0.866, 4.11, 10.401], [5.318, 6.712, 5.606], [0.569, 9.319, 8.795], [6.514, 10.289, 7.845], [2.796, 0.738, 9.761], [2.54, 6.754, 11.53], [5.738, 8.453, 9.757], [1.962, 2.458, 14.742], [1.682, 0.503, 12.481], [6.81, 8.898, 8.662], [8.366, 1.013, 16.989], [5.598, 1.404, 5.982], [8.317, 9.064, 9.29], [6.651, 0.181, 6.247], [6.735, 7.722, 7.553], [9.37, 0.597, 7.998], [3.09, 10.229, 12.744], [8.494, 4.187, 7.692], [1.124, 5.967, 8.47], [9.398, 8.479, 7.046], [2.342, 7.92, 7.324], [1.857, 1.486, 6.957], [9.776, 3.818, 10.318], [4.151, 0.958, 10.694], [2.276, 6.123, 12.976], [8.537, 4.095, 12.315], [7.057, 4.287, 8.392], [4.489, 4.776, 12.931], [2.818, 5.676, 6.253], [5.484, 4.293, 8.737], [2.591, 3.946, 14.62], [4.62, 2.615, 6.48], [8.17, 0.663, 5.81], [8.886, 5.684, 7.276], [5.224, 8.068, 11.228], [0.518, 10.187, 13.237], [5.87, 6.663, 11.705], [1.88, 10.378, 6.725], [3.606, 7.936, 11.366], [9.124, 2.773, 11.41], [1.438, 5.548, 9.963], [4.791, 5.529, 7.943], [3.264, 5.232, 13.896], [5.519, 9.443, 12.056], [1.972, 9.331, 7.959], [1.638, 6.504, 7.004], [9.044, 5.103, 11.076], [1.856, 1.937, 13.214], [5.648, 5.03, 11.816], [9.27, 1.555, 6.675], [6.573, 7.714, 5.933], [1.055, 6.9, 10.864], [0.367, 1.914, 6.398], [4.869, 4.063, 5.748], [6.939, 4.282, 12.423], [4.868, 2.918, 8.081], [9.285, 6.987, 6.393], [3.149, 9.836, 8.951], [9.18, 4.142, 13.762], [9.59, 3.572, 8.72], [6.321, 9.27, 5.46], [4.501, 0.199, 12.113], [9.541, 9.507, 8.302], [1.578, 0.685, 10.863], [3.066, 2.214, 6.16], [2.998, 5.58, 10.446], [0.346, 6.641, 6.002], [5.078, 4.366, 18.582], [8.474, 4.624, 18.386], [10.189, 0.66, 18.965], [3.193, 0.84, 21.108], [6.942, 0.806, 19.064], [8.443, 9.932, 20.629], [6.396, 1.673, 17.292], [6.692, 7.527, 22.643], [10.18, 2.035, 17.248], [9.106, 3.681, 16.541], [10.159, 5.88, 18.944], [10.231, 9.66, 14.952], [10.192, 6.088, 21.119], [3.189, 4.714, 22.593], [8.446, 3.423, 22.216], [3.573, 6.28, 15.069], [4.944, 8.675, 22.213], [4.647, 8.105, 16.936], [1.444, 7.204, 20.827], [4.941, 1.959, 20.822], [4.943, 7.206, 20.825], [3.191, 9.964, 22.576], [8.367, 6.225, 17.008], [8.33, 9.949, 18.495], [1.278, 5.808, 16.978], [0.492, 0.096, 16.57], [10.086, 8.573, 18.437], [6.836, 8.003, 15.369], [10.191, 7.526, 22.642], [3.193, 6.087, 21.119], [2.867, 0.481, 18.149], [1.243, 4.522, 18.581], [0.225, 7.865, 15.315], [10.018, 3.342, 18.836], [6.692, 6.09, 21.116], [3.801, 9.925, 16.557], [10.197, 2.274, 22.636], [4.819, 10.343, 14.753], [8.443, 8.678, 22.214], [5.075, 5.607, 17.064], [8.448, 4.682, 20.636], [1.447, 1.958, 20.817], [1.438, 9.93, 20.629], [6.861, 3.401, 18.278], [6.695, 9.97, 22.585], [2.856, 1.503, 15.746], [4.948, 9.931, 20.63], [10.198, 4.716, 22.594], [1.206, 9.837, 18.439], [3.193, 2.27, 22.643], [6.702, 5.808, 19.0], [1.692, 2.82, 17.684], [4.938, 4.68, 20.637], [4.942, 3.423, 22.218], [2.217, 8.462, 17.316], [6.693, 4.717, 22.587], [3.236, 6.63, 16.932], [6.478, 7.153, 17.331], [10.168, 7.109, 17.092], [3.166, 5.48, 18.827], [8.441, 7.207, 20.825], [10.195, 0.839, 21.109], [6.693, 2.276, 22.639], [1.443, 8.674, 22.214], [6.693, 0.841, 21.111], [3.195, 7.524, 22.645], [10.192, 9.968, 22.584], [8.444, 1.958, 20.823], [7.027, 8.502, 18.568], [4.443, 2.681, 17.715], [1.446, 3.422, 22.215], [1.443, 4.678, 20.634], [8.597, 8.91, 16.401], [0.389, 2.563, 15.278], [6.027, 1.694, 15.172], [3.004, 1.987, 17.35], [5.38, 0.035, 17.304], [7.824, 8.758, 15.321], [9.654, 3.622, 15.065], [5.375, 0.935, 14.404], [5.262, 1.294, 13.133], [8.24, 9.391, 14.295]]}, "structure_after_r2SCAN": {"cell_angstrom": [10.5, 10.5, 28.0], "elements": "O O Si O O O O O O Si Si O Si Si Si O O O Si O O O Si O O O Si Si O O Si O O O Si O Si O O Si O O O O O Si O Si O Si Si O O Si Si Si O O O O O Si O O O O Si Si O O O O Hf Hf O Hf O O Hf O Hf O O Hf Hf O Hf O Hf O O O O O O Hf O O O O O Hf O Hf O O Hf Hf O O Hf O O O O O O O O O Hf O O O O Hf O O Hf Hf Hf O O Hf O Hf Hf O O O O O Hf O O O O Be O C Be C O O", "tags": "1000010001111101010001000001111010010001110111011001110010010001001010101112121211112221212222111111221111212121222121221211221211112222222211221111111111", "positions_angstrom": [[5.383, 4.429, 10.345], [2.27, 1.735, 8.545], [4.449, 5.534, 6.347], [8.019, 7.15, 5.355], [8.524, 3.012, 6.579], [0.919, 4.183, 10.4], [5.318, 6.712, 5.606], [0.569, 9.319, 8.795], [6.514, 10.289, 7.845], [2.904, 0.776, 9.724], [2.564, 6.888, 11.526], [5.684, 8.526, 9.72], [2.261, 2.827, 14.687], [1.956, 0.893, 12.489], [6.81, 8.898, 8.662], [8.73, 1.443, 16.775], [5.598, 1.404, 5.982], [8.316, 9.056, 9.29], [6.651, 0.181, 6.247], [6.735, 7.722, 7.553], [9.37, 0.597, 7.998], [3.308, 10.536, 12.782], [8.494, 4.187, 7.692], [1.124, 5.967, 8.47], [9.398, 8.479, 7.046], [2.342, 7.92, 7.324], [1.857, 1.486, 6.957], [9.831, 3.887, 10.29], [4.317, 0.986, 10.576], [2.324, 6.283, 12.989], [8.621, 4.274, 12.261], [7.057, 4.287, 8.392], [4.575, 4.957, 12.9], [2.818, 5.676, 6.253], [5.484, 4.293, 8.737], [2.837, 4.333, 14.756], [4.62, 2.615, 6.48], [8.17, 0.663, 5.81], [8.886, 5.684, 7.276], [5.256, 8.168, 11.219], [0.723, 10.753, 13.277], [5.938, 6.764, 11.629], [1.88, 10.378, 6.725], [3.64, 8.07, 11.426], [9.193, 2.905, 11.441], [1.478, 5.632, 9.975], [4.791, 5.529, 7.943], [3.445, 5.552, 13.89], [5.635, 9.528, 12.034], [1.972, 9.331, 7.959], [1.638, 6.504, 7.004], [9.09, 5.213, 10.959], [2.264, 2.357, 13.134], [5.723, 5.142, 11.77], [9.27, 1.555, 6.675], [6.573, 7.714, 5.933], [1.079, 6.988, 10.856], [0.367, 1.914, 6.398], [4.869, 4.063, 5.748], [7.025, 4.434, 12.399], [4.868, 2.918, 8.081], [9.285, 6.987, 6.393], [3.149, 9.836, 8.951], [9.332, 4.432, 13.667], [9.59, 3.572, 8.72], [6.321, 9.27, 5.46], [4.712, 0.354, 12.043], [9.541, 9.507, 8.302], [1.758, 0.888, 10.884], [3.066, 2.214, 6.16], [3.039, 5.709, 10.455], [0.346, 6.641, 6.002], [5.432, 4.866, 18.42], [8.815, 5.129, 18.243], [10.511, 1.168, 18.843], [3.541, 1.365, 20.954], [7.319, 1.352, 18.891], [8.791, 10.457, 20.475], [6.76, 2.17, 17.092], [7.04, 8.052, 22.489], [10.522, 2.525, 17.171], [9.452, 4.143, 16.423], [10.511, 6.4, 18.798], [10.396, 10.276, 14.952], [10.541, 6.613, 20.965], [3.537, 5.238, 22.439], [8.794, 3.948, 22.062], [3.867, 6.717, 14.908], [5.292, 9.2, 22.059], [4.999, 8.598, 16.789], [1.792, 7.729, 20.673], [5.29, 2.483, 20.668], [5.291, 7.731, 20.671], [3.539, 10.489, 22.422], [8.718, 6.704, 16.867], [8.636, 10.425, 18.354], [1.62, 6.34, 16.829], [0.85, 0.606, 16.521], [10.401, 9.085, 18.284], [7.106, 8.379, 15.151], [10.539, 8.051, 22.488], [3.541, 6.612, 20.965], [3.209, 1.002, 18.104], [1.591, 5.047, 18.423], [0.518, 8.506, 15.235], [10.374, 3.867, 18.723], [7.04, 6.615, 20.962], [4.136, 10.428, 16.484], [10.545, 2.798, 22.482], [5.14, 10.714, 14.663], [8.791, 9.202, 22.06], [5.434, 6.115, 16.911], [8.796, 5.207, 20.482], [1.795, 2.482, 20.663], [1.786, 10.454, 20.475], [7.207, 3.911, 18.072], [7.043, 10.494, 22.431], [3.174, 1.879, 15.674], [5.296, 10.455, 20.476], [10.546, 5.241, 22.44], [1.546, 10.325, 18.328], [3.541, 2.795, 22.489], [7.049, 6.304, 18.849], [2.031, 3.326, 17.538], [5.286, 5.205, 20.483], [5.29, 3.948, 22.064], [2.582, 8.961, 17.243], [7.041, 5.241, 22.433], [3.599, 7.13, 16.778], [6.833, 7.67, 17.188], [10.501, 7.617, 16.943], [3.515, 5.988, 18.666], [8.79, 7.732, 20.671], [10.543, 1.363, 20.956], [7.041, 2.801, 22.485], [1.791, 9.198, 22.06], [7.041, 1.366, 20.957], [3.543, 8.049, 22.491], [10.54, 10.492, 22.43], [8.792, 2.482, 20.669], [7.324, 8.992, 18.484], [4.794, 3.18, 17.543], [1.794, 3.947, 22.061], [1.791, 5.203, 20.48], [8.772, 9.334, 16.28], [0.66, 2.899, 15.135], [6.372, 2.075, 14.934], [3.346, 2.472, 17.258], [5.743, 0.546, 17.179], [8.035, 9.207, 15.152], [9.928, 3.973, 14.938], [5.713, 1.263, 14.227], [5.59, 1.495, 12.925], [8.43, 9.928, 14.187]]}, "run_times": ["melt and quench of 2 cells with the learned potential PET-MAD, 64 runs (154 atoms): 2,190 to 4,213 s each on 4 vCPUs (AMD EPYC, Intel Xeon).", "r²SCAN relaxation, 121 runs (154 atoms): 111 to 4,008 s each on 16 vCPUs (AMD EPYC, Intel Xeon).", "HSE06 single point, 4 runs (154 atoms): 328 to 388 s each on 16 vCPUs (AMD EPYC)."]}